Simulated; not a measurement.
{"formula": "FeTa2F12", "space_group": "P-1", "property": "magnetic ground state among collinear orders", "method": {"name": "r²SCAN+U+rVV10 (U = 2.5 eV on Fe)", "program": "dft", "known_error": "On oxides and halides with a U in our tests, it told rightly whether a magnet has a net moment or is an antiferromagnet in 158 of 184, missed measured ordered moments by 0.3 μB on average, and gave an order to 10 of 11 that really have none. Its competing phases and elements may have used one too. Put on one zero, their energies agreed within 0.13 meV per atom in nine of ten, but about one magnetic run in fifty ended in another state."}, "notes": ["The moments are spins alone, and a site's is that within a sphere whose radius is about 0.4 of its atom's shortest bond.", "A label such as F4 counts that element's sites, in the structure's order.", "The values with spin–orbit coupling rest on a further run, with no atom moved and the spins started along c. All the others leave it out.", "In our tests on five chlorides and bromides, the gap in r²SCAN with a U was up to 1.5 eV too narrow. We have tested no fluoride, whose gap may be several eV too narrow."], "caution": "Some of these results are doubtful; see the notes after them.", "structure": {"cell": {"a": 4.951, "b": 5.443, "c": 8.731, "alpha": 74.61, "beta": 90.15, "gamma": 63.06}, "sites": [["Fe", "1a", 0, 0, 0], ["Ta", "2i", 0.2586, 0.517, 0.7266], ["F", "2i", 0.0323, 0.2608, 0.4528], ["F", "2i", 0.0061, 0.7308, 0.8663], ["F", "2i", 0.0719, 0.2655, 0.7994], ["F", "2i", 0.4511, 0.742, 0.0688], ["F", "2i", 0.4515, 0.7441, 0.71], ["F", "2i", 0.4608, 0.7357, 0.3711]], "relaxed_in": "r²SCAN+U+rVV10 (U = 2.5 eV on Fe)", "starting_structure": "a guess, made by putting other elements into another crystal's structure, and relaxing or resizing it with learned potentials"}, "values": {"magnetic_order": "ferromagnetic", "kind_of_order_is_decided_in_this_method": false, "net_moment_μB_per_formula_unit": 4.0, "magnetisation_T": 0.23, "site_moments_μB": {"Fe": 3.47, "F4": 0.03}, "with_spin_orbit": {"sizes_of_spin_moments_μB": {"Fe": 3.46}, "net_spin_moment_μB_per_formula_unit": 4.0}, "without_it_on_the_same_k_points": {"sizes_of_spin_moments_μB": {"Fe": 3.47}, "net_spin_moment_μB_per_formula_unit": 4.0}}, "ground_state": {"method": "r²SCAN+U+rVV10", "program": "dft", "energy_above_hull_meV_per_atom": 0}, "notes_on_the_results": {"notes": ["The lowest orders that were compared lie within 1 meV per magnetic atom of each other, so in this method the crystal would order only below about 10 K, if at all, unless other pairs of spins couple more strongly.", "The magnetic order is undecided, since the lowest states are too close to rank with confidence. One of them has opposed spins and no net moment, and the values are for another.", "This is the lowest state found from 13 collinear starts. With the full k-points, and relaxed only where that promised a gain, the best other state, in which the share of Fe–Fe pairs that are opposed is all at 4.95 Å, half at 5.45 Å and all at 8.73 Å, lies within 0.1 meV per Fe of it. The gap depends on the order: in r²SCAN+U+rVV10 and on the same k-points, another state, with opposed spins and no net moment, has a gap that is 0.05 eV wider.", "The electrons with a U may settle in several states, and this is the lowest that a search found in this cell."]}}